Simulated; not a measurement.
{"formula": "In14SnSb", "space_group": "Amm2", "property": "relaxed structure and formation energy", "method": {"name": "r²SCAN", "program": "dft", "known_error": "On alloys and other crystals with few anions or none in our tests, it missed measured formation enthalpies by 0.05 eV per atom and volumes by 1.5% on average. Its competing phases and elements may have used any of our builds. Put on one zero, their energies agreed within 0.13 meV per atom in nine of ten, but about one magnetic run in fifty ended in another state."}, "notes": ["DFT took every step of the relaxation. No distortion of lower symmetry was looked for, except any that an order of spins or orbitals brings, so the crystal may be unstable against one.", "The hull is built from a list of measured and predicted phases of these elements, in the same method. Most of those were relaxed by a learned potential and then loosely by DFT, which in a few left the potential's cell as it was.", "The states at the Fermi level are averaged over about 0.1 eV.", "A label such as In1 counts that element's sites, in the structure's order.", "The formation energy is relative to tetragonal In, grey Sn and rhombohedral Sb.", "Our list of phases has no other structure of this formula, so none was compared.", "r²SCAN puts grey tin, the reference for Sn, about 0.1 eV per atom too far below white tin, the metal (against the real difference in Mehl et al., arXiv:2010.07168). So a metal's formation energy can be about 0.1 eV too high for each Sn atom, as our fit to measured intermetallics also finds, with a wide scatter. That changes its energy above the hull only where elemental Sn is a competing phase."], "caution": "Some of these results are doubtful; see the notes after them.", "values": {"formation_energy_eV_per_atom": 0.013, "energy_above_hull_meV_per_atom": 60, "cohesive_energy_eV_per_atom": 2.45, "band_gap_eV": 0.0, "states_at_fermi_level_per_eV_per_atom": 0.43, "unenhanced_sommerfeld_coefficient_mJ_per_K2_per_mol_of_atoms": 1.02, "density_g_per_cm3": 7.11, "volume_Å3_per_atom": 26.98, "magnetic_order": "none", "formation_energy_with_spin_orbit_eV_per_atom": 0.012, "band_gap_with_spin_orbit_eV": 0.0, "states_at_fermi_level_with_spin_orbit_per_eV_per_atom": 0.44, "dimensions_of_bonding": 3, "is_polar": true, "nearest_neighbours_Å": {"In–Sb": 3.0, "In–Sn": 3.02, "In–In": 3.08}, "neighbours": {"In1, In2 and In5": "10 In at 3.21 to 3.33 Å", "In3": "1 Sb at 3.00 Å and 8 In at 3.21 to 3.33 Å", "In4": "1 Sn at 3.02 Å and 8 In at 3.21 to 3.33 Å", "In6": "4 In (2 at 3.08, 1 at 3.13 and 1 at 3.30 Å), 2 Sb at 3.15 and 3.37 Å and 2 Sn at 3.20 and 3.32 Å", "In7": "9 In at 3.08 to 3.27 Å", "Sn": "6 In (2 at 3.02, 2 at 3.20 and 2 at 3.32 Å) and 2 Sb at 3.22 Å", "Sb": "6 In (2 at 3.00, 2 at 3.15 and 2 at 3.37 Å) and 2 Sn at 3.22 Å"}, "lowest_mixture_of_other_formulas": [{"formula": "In", "space_group": "Cmce", "share_of_atoms": 0.812, "formation_energy_eV_per_atom": -0.019, "lies_below_the_elements_reference": true, "structure_is_by_analogy": true}, {"formula": "InSb", "space_group": "F-43m", "share_of_atoms": 0.125, "formation_energy_eV_per_atom": -0.249, "structure_is_from": "the Materials Project"}, {"formula": "Sn", "share_of_atoms": 0.062}], "energy_above_that_mixture_meV_per_atom": 60}, "structure": {"cell": {"a": 11.841, "b": 6.43, "c": 11.34}, "sites": [["In", "2a", 0, 0, 0], ["In", "2a", 0, 0, 0.5025], ["In", "4c", 0.2466, 0, 0.2556], ["In", "4c", 0.2458, 0, 0.7541], ["In", "4d", 0, 0.2503, 0.7512], ["In", "4e", 0.5, 0.2567, 0.0146], ["In", "8f", 0.2402, 0.2499, 0.5047], ["Sn", "2b", 0.5, 0, 0.7727], ["Sb", "2b", 0.5, 0, 0.2508]], "relaxed_in": "r²SCAN", "before_relaxation": {"source": "a calculated one from the Alexandria database", "space_group": "Amm2", "cell": {"a": 10.937, "b": 7.15, "c": 11.19}, "sites": [["In", "2a", 0, 0, 0], ["In", "2a", 0, 0, 0.4981], ["In", "4c", 0.2468, 0, 0.1839], ["In", "4c", 0.2487, 0, 0.6892], ["In", "4d", 0, 0.2464, 0.7502], ["In", "4e", 0.5, 0.2458, 0.1289], ["In", "8f", 0.2505, 0.2471, 0.4374], ["Sn", "2b", 0.5, 0, 0.8743], ["Sb", "2b", 0.5, 0, 0.3827]]}}, "notes_on_the_results": {"notes": ["The values with spin–orbit coupling rest on a further run, with no atom moved. All the others leave it out. The coupling's change in the states at the Fermi level is only rough, above all near a band's edge, since its tetrahedra aren't corrected for the bands' curvature.", "The crystal's relaxation moved far from the starting structure.", "Started from a learned potential's guess instead, DFT relaxes the crystal into another form, which isn't clearly lower.", "No moments survive from a start with parallel spins."]}, "run_times": {"relaxation_and_ground_state": ["The learned potential PET-MAD, first guess at the structure, which DFT may not use (16 atoms): 20 s on 4 vCPUs (AMD EPYC).", "r²SCAN single point, 4 runs (16 atoms): from 31 s (108 k-points, light settings) to 39 s (24 k-points, spin-polarised) on 4 vCPUs (Intel Xeon), summing to 2.4 min.", "r²SCAN single point, 3 runs (16 atoms): from 9 s (81 k-points, spin-polarised, light settings) to 31 s (108 k-points, spin-polarised, light settings) on 16 vCPUs, summing to 63 s.", "r²SCAN relaxation, 8 runs (16 atoms): from 17 s (32 k-points, 10 steps) to 1.8 min (540 k-points, 5 steps) on 16 vCPUs, summing to 5.5 min.", "r²SCAN single point with band energies (16 atoms, 108 k-points, bands at 109 k-points): 24 s on 16 vCPUs (AMD EPYC).", "r²SCAN single point with density of states (16 atoms, 75 k-points, 600-point k-mesh for the density of states): 48 s on 16 vCPUs (Intel Xeon).", "r²SCAN+SOC single point with density of states (16 atoms, 75 k-points, 600-point k-mesh for the density of states): 1.8 min on 16 vCPUs (Intel Xeon).", "Together these used 2.7 vCPU-hours."]}}